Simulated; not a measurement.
{"formula": "CuSn(BO3)2", "space_group": "P-1", "property": "relaxed structure and formation energy", "method": {"name": "r²SCAN+U (U = 3 eV on Cu)", "program": "dft", "known_error": "On oxides, oxysalts and halides of mono- and divalent Cu in our tests, each left out of the fit of its elements' energies, it missed measured formation enthalpies by 0.02 eV per atom on average. Its competing phases and elements may have used one too. Put on one zero, their energies agreed within 0.13 meV per atom in nine of ten, but about one magnetic run in fifty ended in another state."}, "notes": ["A learned potential took the relaxation's first steps, and DFT finished it. No distortion of lower symmetry was looked for, except any that an order of spins or orbitals brings, so the crystal may be unstable against one.", "The values with spin–orbit coupling rest on a further run, with no atom moved and the spins started along c. All the others leave it out.", "The hull is built from a list of measured and predicted phases of these elements, in the same method. Most of those were relaxed by a learned potential and then loosely by DFT, which in a few left the potential's cell as it was.", "The energies of the metals with a U, and of O₂, F₂ and Cl₂, each have a shift that is fitted to measured formation enthalpies.", "A label such as O1 counts that element's sites, in the structure's order.", "Our list of phases has no other structure of this formula, so none was compared.", "Its gap is called direct or indirect in the zone of the magnetic cell, which is twice as large as the crystal's primitive cell and folds its bands.", "In our tests on ten oxides and oxychlorides of divalent Cu, the gap in r²SCAN with a U missed measured ones by 0.4 eV on average, and was from 1.0 too narrow to 0.4 too wide.", "r²SCAN+U can choose the wrong magnetic order, or give one to a crystal that really has none."], "caution": "Some of these results are doubtful; see the notes after them.", "values": {"formation_energy_eV_per_atom": -2.075, "energy_above_hull_meV_per_atom": 42, "band_gap_eV": 2.33, "gap_is_direct": false, "least_direct_gap_eV": 2.35, "density_g_per_cm3": 5.16, "volume_Å3_per_atom": 9.65, "magnetic_order": "antiferromagnetic", "kind_of_order_is_decided_in_this_method": true, "net_moment_μB_per_formula_unit": 0.0, "formation_energy_with_spin_orbit_eV_per_atom": -2.073, "band_gap_with_spin_orbit_eV": 2.33, "dimensions_of_bonding": 3, "is_polar": false, "nearest_neighbours_Å": {"B–O": 1.36, "Cu–O": 2.01, "Sn–O": 2.02}, "neighbours": {"Cu": "6 O (4 at 2.01 and 2 at 2.38 Å) [CuO₆ octahedron, uneven bonds, angles 85 to 95°]", "Sn": "6 O (2 at 2.02 and 4 at 2.09 Å) [SnO₆ octahedron]", "B": "3 O (1 at 1.36 and 2 at 1.38 Å)", "O1": "1 B at 1.38 Å, 1 Cu at 2.01 Å and 1 Sn at 2.09 Å", "O2": "1 B at 1.38 Å, 1 Cu at 2.01 Å and 1 Sn at 2.09 Å", "O3": "1 B at 1.36 Å, 1 Sn at 2.02 Å (B–O–Sn 121°) and 1 Cu at 2.38 Å"}, "shortest_distances_of_other_pairs_Å": {"Cu–Sn": 3.59}, "lowest_mixture_of_other_formulas": [{"formula": "CuB2O4", "space_group": "I-42d", "share_of_atoms": 0.7, "formation_energy_eV_per_atom": -2.182, "structure_is_from": "the Materials Project"}, {"formula": "SnO2", "space_group": "P4_2/mnm", "share_of_atoms": 0.3, "formation_energy_eV_per_atom": -1.968, "structure_is_from": "the Materials Project"}], "energy_above_that_mixture_meV_per_atom": 42}, "structure": {"cell": {"a": 4.665, "b": 4.695, "c": 5.516, "alpha": 89.06, "beta": 67.22, "gamma": 62.21}, "sites": [["Cu", "1a", 0, 0, 0], ["Sn", "1g", 0, 0.5, 0.5], ["B", "2i", 0.4792, 0.7734, 0.2542], ["O", "2i", 0.1997, 0.0602, 0.2468], ["O", "2i", 0.2212, 0.2301, 0.7488], ["O", "2i", 0.4621, 0.4919, 0.2674]], "relaxed_in": "r²SCAN+U (U = 3 eV on Cu)", "before_relaxation": {"source": "a calculated one from the Alexandria database", "space_group": "P-1", "cell": {"a": 4.708, "b": 4.755, "c": 5.579, "alpha": 88.75, "beta": 67.73, "gamma": 62.81}, "sites": [["Cu", "1a", 0, 0, 0], ["Sn", "1g", 0, 0.5, 0.5], ["B", "2i", 0.4734, 0.7805, 0.2559], ["O", "2i", 0.1992, 0.0636, 0.2459], ["O", "2i", 0.2264, 0.2244, 0.7481], ["O", "2i", 0.4545, 0.5015, 0.2707]]}}, "notes_on_the_results": {"notes": ["Through its 6 O, Cu shares corners with 6 Sn and 6 B. Through its 6 O, Sn shares corners with 6 Cu and 6 B. Through its 3 O, B shares corners with 3 Cu and 3 Sn.", "The formation energy is relative to Cu's fitted energy, grey Sn, α-rhombohedral B and O₂'s fitted energy.", "Occupations of the d shells' natural orbitals, out of 1 for each spin, with U = 3 eV on Cu: Cu, majority 1.00 × 3, 0.99 × 2 and minority 1.00 × 3, 0.99, 0.26.", "The electrons with a U may settle in several states, and this is the lowest that a search found in this cell."]}, "run_times": {"relaxation_and_ground_state": ["The learned potential PET-MAD, first guess at the structure, which DFT may not use (10 atoms): 15 s on 4 vCPUs (AMD EPYC).", "r²SCAN+U single point, 11 runs: from 10 s (10 atoms, 100 k-points, light settings) to 18 s (10 atoms, 120 k-points, spin-polarised, light settings) on 4 vCPUs, summing to 2.7 min.", "r²SCAN+U single point, 9 runs (spin-polarised): from 6 s (20 atoms, 60 k-points, light settings) to 23 s (20 atoms, 216 k-points) on 16 vCPUs (AMD EPYC), summing to 99 s.", "r²SCAN+U search for the lowest filling of the orbitals, 2 runs (spin-polarised, light settings): 14 s (20 atoms, 18 k-points) and 15 s (10 atoms, 36 k-points) on 4 vCPUs.", "r²SCAN+U relaxation (10 atoms, 100 k-points, spin-polarised, 6 steps): 12 s on 16 vCPUs (AMD EPYC).", "r²SCAN+U single point with band energies, 3 runs (20 atoms, spin-polarised): from 10 s (36 k-points, bands at 14 k-points) to 35 s (216 k-points, bands at 198 k-points) on 16 vCPUs (AMD EPYC), summing to 75 s.", "r²SCAN+U+SOC single point with band energies (20 atoms, 36 k-points, bands at 14 k-points): 69 s on 16 vCPUs (AMD EPYC).", "Together these used 82 vCPU-minutes."]}}